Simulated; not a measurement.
{"formula": "Ag6ClF7", "space_group": "R3", "property": "band gap", "method": {"name": "HSE06, without phonons or spin–orbit coupling, but for the values that name the coupling", "program": "dft", "known_error": "In our tests on 80 compounds of Cu or Ag, HSE06 missed the measured gap by 0.35 eV on average, and was usually too narrow."}, "notes": ["HSE06's band edges were sought on its k-mesh, at points where the ground state's bands lie at or near their edges, and where its own levels pointed to a narrower gap. So a place that symmetry doesn't fix is usually taken from those bands, and is only rough.", "The change that spin–orbit coupling makes to the gap is from HSE06 made self-consistent with it.", "Coordinates of k are in the reciprocal axes of the conventional cell."], "caution": "Some of these results are doubtful; see the notes after them.", "values": {"band_gap_eV": 0.25, "gap_type": "indirect", "valence_top_at": "near k = (0.34, −0.33, 1.21)", "conduction_bottom_at": "near k = (0.22, −0.19, 0.91)", "least_direct_gap_eV": 0.29, "least_direct_gap_at": "near k = (0.27, −0.24, 1.02)", "band_gap_with_spin_orbit_eV": 0.17, "valence_top_with_spin_orbit_at": "near k = (0.35, −0.32, 1.16)", "least_direct_gap_with_spin_orbit_eV": 0.22}, "structure": {"cell": {"a": 6.919, "c": 15.675}, "sites": [["Ag", "9b", 0.0039, 0.3151, 0], ["Ag", "9b", 0.0238, 0.6865, 0.1512], ["Cl", "3a", 0, 0, 0.4019], ["F", "3a", 0, 0, 0.0493], ["F", "9b", 0.029, 0.384, 0.5101], ["F", "9b", 0.0813, 0.6792, 0.3061]], "relaxed_in": "r²SCAN", "starting_structure": "a calculated one from the Alexandria database"}, "ground_state": {"method": "r²SCAN", "program": "dft", "energy_above_hull_meV_per_atom": 40, "band_gap_eV": 0.12, "magnetic_order": "none"}, "notes_on_the_results": {"notes": ["At their nearest, the two edges' k-points lie 0.19 Å⁻¹ apart.", "In so narrow a gap the coupling may have inverted the bands, which this calculation doesn't check.", "The remaining notes are on the crystal's structure and ground state.", "Started from a learned potential's guess instead, DFT relaxes the crystal into another form, with space group R3 and 16.21 Å³ per atom, which is 9 meV per atom lower, and which the energy above the hull doesn't count."]}, "run_times": {"this_property": ["HSE06 single point with band energies, 4 runs (14 atoms, 4×4×4 k-mesh): from 55 s (bands at 1 k-point) to 91 s (bands at 3 k-points) on 16 vCPUs, summing to 4.5 min.", "HSE06 single point (14 atoms, 4×4×4 k-mesh): 37 s on 16 vCPUs (Intel Xeon).", "r²SCAN+SOC single point with band energies (14 atoms, 4×4×4 k-mesh, with a search for the band edges over many further k-points): 22 s on 16 vCPUs (Intel Xeon).", "HSE06+SOC single point with band energies, 4 runs (14 atoms, 4×4×4 k-mesh): from 8.3 min to 12 min (both of those: bands at 15 k-points) on 32 vCPUs (Intel Xeon), summing to 41 min.", "Together these used 23 vCPU-hours."]}}